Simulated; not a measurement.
{"formula": "La2CuPtO6", "space_group": "C2/m", "property": "Bader charges", "method": {"name": "r²SCAN+U (U = 3 eV on Cu), with Bader's analysis of the density", "program": "our DFT code", "known_error": "In our tests on over 100 crystals, our DFT code's and VASP's mean charges of an element differed by 0.01 e in the median, and by about 0.3 e at most, in perchlorates, where our DFT code's match a calculation with all the electrons."}, "notes": ["A Bader charge is not an oxidation state: in a salt it's usually smaller, and in an alloy it also counts how the atoms share the space.", "Our own script averages the atoms' charges, and gives any maximum of the density on a bond between two like atoms of a non-metal or metalloid to those atoms.", "The values leave out spin–orbit coupling.", "The remaining notes are on the crystal's structure and ground state.", "In our tests on ten oxides and oxychlorides of divalent Cu, the gap in r²SCAN with a U missed measured ones by 0.4 eV on average, and was from 1.0 too narrow to 0.4 too wide.", "r²SCAN+U can choose the wrong magnetic order, or give one to a crystal that really has none.", "Where Cu is beyond divalent, the gap and the moments can be false: r²SCAN with a U gave both to LaCuO₃, whose films are paramagnetic metals (Wang et al., arXiv:2504.07369, 2025)."], "structure": {"cell": {"a": 9.981, "b": 5.413, "c": 5.542, "beta": 122.47}, "sites": [["La", "4i", 0.2521, 0, 0.7653], ["Cu", "2a", 0, 0, 0], ["Pt", "2d", 0, 0.5, 0.5], ["O", "4i", 0.2649, 0, 0.3529], ["O", "8j", 0.0583, 0.2496, 0.8121]], "relaxed_in": "r²SCAN+U (U = 3 eV on Cu)", "starting_structure": "a calculated one from the Alexandria database"}, "values": {"mean_charges_e": {"La": 2.16, "Cu": 1.24, "Pt": 1.52, "O": -1.18}, "mean_basin_volumes_Å3": {"La": 17.9, "Cu": 8.7, "Pt": 12.3, "O": 11.6}}, "ground_state": {"method": "r²SCAN+U", "program": "our DFT code", "energy_above_hull_meV_per_atom": 10, "magnetic_order": "antiferromagnetic"}, "notes_on_the_results": {"notes": ["The remaining notes are on the crystal's structure and ground state.", "The crystal lies 10 meV per atom above another structure of this formula, one built by analogy with a form of La₂CuSnO₆, in space group P2_1/m."]}, "run_times": {"this_property": ["Our DFT code, r²SCAN+U single point with Bader charges (20 atoms, 196 k-points, spin-polarised): 77 s on 16 vCPUs (AMD EPYC)."]}}